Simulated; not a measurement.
{"subject": "a clean grain boundary", "material": "Ag (fcc)", "boundary": "Σ17 (334)[1-10] symmetric tilt boundary", "method": "Plane-wave PAW DFT in our DFT code, at 0 K, without vibrations or spin–orbit coupling. The cell is a periodic bicrystal of 82 atoms, with two equivalent boundaries about 15 Å apart. r²SCAN relaxed its atoms (to 0.01 eV/Å, from a shaken start in place of the program's test for saddles) and its third vector, with the other two held at r²SCAN's bulk lattice. The boundary's energy is the bicrystal's excess over the perfect crystal, on the same k-points in the plane. The work of separation is the energy to part one boundary into two faces in the same repeat, so it has no plastic work and no larger reconstruction. The faces are as the cut leaves them, and may keep part of the boundary. r²SCAN relaxed the faces on a coarser mesh, and their energy is on the bicrystal's. The values in PBEsol and RPBE are single points on r²SCAN's structures, scaled evenly to each method's own bulk volume. The bicrystal's mesh has 96 k-points, a Gaussian smearing of 0.15 eV is extrapolated to none, and the smooth cutoff's middle is 450 eV in r²SCAN, 450 eV in PBEsol and 450 eV in RPBE. The search for lower electronic states was on for these energies.", "search": "Potentials only proposed the structures. 9,675 trials, many with annealing, varied the grains' slide and the boundary's number of atoms, in repeats of up to 2 coincidence cells. Most ran on the learned potential NEP89, and the learned potential PET-MAD ranked the best. The first two searches, which were independent, ended on the same energy. r²SCAN relaxed 4 candidates, and this is the lowest that ended soundly, or the simplest within 0.003 J/m² plus 0.7% of it. The cut is the weakest that the potential found among 69 flat and wavy ones, with the two weakest compared in r²SCAN.", "lab_check": "This sort missed its lab check, of clean boundaries in metals. The median of three of our higher-energy boundaries stood for a polycrystal. The energies were measured hot, and ours are at 0 K. Works of separation are unchecked.", "our_tests": "These are of samples from all our crystals. Of 62 boundaries searched again, about three times as long and from other seeds, 4 fell by 3 to 5% in energy and no other by over 1%. In 30, grains 1.7 times as thick changed the energy by 1.3% on average (at most 6.5%), and the excess volume by 0.03 Å (10% of its mean). Relaxing 13 again, with no symmetry and the program's own tolerances and test for saddles, left 12 within 0.5%, while one grain of the other transformed. On six, VASP's r²SCAN was within 3% of our DFT code's in the work of separation, and in the energy within 4%, or 0.003 J/m² for a twin of 0.02.", "doubts": ["Some of these results are doubtful; see the notes after them."], "geometry": {"relation": "The upper grain is the lower one turned by 180° about the boundary's normal.", "disorientation_deg": 61.9, "lower_grain's_directions": {"x": "[1-10]", "y": "[22-3]"}, "r²SCAN_lattice_constants_A": [4.105, 4.105, 4.105], "in_series": ["symmetric tilt about [1-10], at 93.4° (the tilt angle, which is 0° on (001))"]}, "boundary_energy_J_m2": {"r²SCAN": 0.338, "PBEsol": 0.407, "RPBE": 0.268}, "work_of_separation_J_m2": {"r²SCAN": 1.74, "PBEsol": 1.91, "RPBE": 1.02}, "agreement": "The methods agree on the sign of the boundary's energy, and span 41% of r²SCAN's value. The methods agree on the sign of the work of separation, and span 51% of r²SCAN's value.", "r²SCAN_plain_faces": {"about": "r²SCAN relaxed the perfect crystal's slab, 14 Å thick or more and in its smallest repeat, at the flat cut on this plane that the potential found weakest. Where the grains' planes differ, it's the mean of their two slabs. The work to those faces is the work of that cleaving less the boundary's energy.", "work_of_cleaving_the_perfect_crystal_J_m2": 1.96, "work_of_separation_to_those_faces_J_m2": 1.62}, "r²SCAN_form": {"about": "A bond joins atoms within 3.5 Å. An atom is disturbed if its nearest shells, of twelve or more atoms, lie, as a root mean square, over a tenth of the shortest bond from their places in either grain. A hole's radius is the distance from its middle to the nearest nucleus. Counts are for one boundary.", "excess_volume_A3_per_A2": 0.11, "repeat_in_coincidence_cells": 1, "repeat's_area_A2": 49.1, "the_boundary's_plane_is": "no mirror or glide plane", "disturbed_atoms_per_nm2": 38.7, "net_bonds_missing_per_nm2": 4.1, "bonds_cut_in_separation_per_nm2": 42.7, "shortest_distances_A": {"bicrystal": {"Ag–Ag": 2.72}, "bulk": {"Ag–Ag": 2.9}}, "roomiest_hole's_radius_A": {"bicrystal": 2.2, "bulk": 2.05}}, "r²SCAN_sites": {"about": "The 12 most disturbed of the boundary's unlike sites, and then the bulk's.", "columns": ["element", "height_over_the_boundary_A", "in_each_repeat", "bonds", "shortest_bond_A", "mean_bond_A", "voronoi_volume_A3", "bader_charge_e"], "rows": [["Ag", 1.63, 1, 12, 2.87, 2.95, 18.3, 0.01], ["Ag", 1.21, 1, 11, 2.72, 2.85, 16.9, -0.01], ["Ag", 0.29, 1, 12, 2.8, 2.96, 18.1, 0.01], ["Ag", -1.11, 1, 11, 2.76, 2.84, 16.7, -0.02], ["Ag", 0.17, 1, 12, 2.8, 2.89, 16.9, -0.01], ["Ag", 3.78, 1, 12, 2.72, 2.92, 17.6, 0.0], ["Ag", -1.05, 1, 12, 2.82, 2.95, 18.0, 0.02], ["Ag", -2.16, 1, 11, 2.8, 2.83, 16.5, -0.02], ["Ag", 2.44, 1, 11, 2.76, 2.86, 17.3, 0.0], ["Ag", 4.39, 1, 11, 2.76, 2.88, 17.6, 0.0], ["Ag", -2.47, 1, 13, 2.88, 3.02, 18.7, 0.02], ["Ag", -2.27, 1, 12, 2.86, 2.92, 17.5, -0.01], ["Ag", "bulk", null, 12, 2.9, 2.9, 17.3, 0.0]]}, "r²SCAN_other_forms": [{"repeat_in_coincidence_cells": 1, "boundary_energy_J_m2": 0.352, "excess_volume_A3_per_A2": 0.09}, {"repeat_in_coincidence_cells": 1, "boundary_energy_J_m2": 0.366, "excess_volume_A3_per_A2": 0.16}], "r²SCAN_structure": {"about": "The relaxed bicrystal, in Cartesian Å. One boundary lies at z = 14.55, and the other at about 0.", "cell": [[2.903, 0.0, 0.0], [0.0, 16.926, 0.0], [0.0, 0.0, 29.092]], "atoms": ["Ag 2.18 2.07 0.08", "Ag 0.73 16.53 0.10", "Ag 2.18 14.07 0.15", "Ag 0.73 4.56 0.17", "Ag 0.73 11.68 0.29", "Ag 0.73 9.02 1.21", "Ag 2.18 6.58 1.63", "Ag 2.18 3.76 2.44", "Ag 0.73 1.30 2.49", "Ag 2.18 15.77 2.50", "Ag 0.73 13.26 2.63", "Ag 2.18 10.73 3.02", "Ag 0.73 8.12 3.78", "Ag 2.18 5.71 4.39", "Ag 0.73 3.23 4.86", "Ag 0.73 15.22 4.91", "Ag 2.18 0.76 4.92", "Ag 2.18 12.75 5.10", "Ag 0.73 10.29 5.60", "Ag 2.18 7.82 6.26", "Ag 0.73 5.30 6.87", "Ag 2.18 2.82 7.33", "Ag 2.18 14.83 7.33", "Ag 0.73 0.37 7.35", "Ag 0.73 12.37 7.57", "Ag 2.18 9.90 8.16", "Ag 0.73 7.44 8.71", "Ag 2.18 4.91 9.38", "Ag 0.73 14.49 9.77", "Ag 2.18 0.02 9.79", "Ag 0.73 2.48 9.82", "Ag 2.18 12.03 10.00", "Ag 0.73 9.54 10.76", "Ag 2.18 7.08 11.10", "Ag 0.73 4.69 12.08", "Ag 2.18 14.24 12.22", "Ag 0.73 16.67 12.23", "Ag 2.18 2.21 12.28", "Ag 0.73 11.84 12.38", "Ag 0.73 7.25 13.44", "Ag 2.18 9.69 13.50", "Ag 0.73 14.86 14.63", "Ag 2.18 0.40 14.65", "Ag 0.73 2.85 14.69", "Ag 2.18 12.36 14.71", "Ag 2.18 5.25 14.84", "Ag 2.18 7.91 15.75", "Ag 0.73 10.34 16.18", "Ag 0.73 13.16 16.99", "Ag 2.18 15.62 17.04", "Ag 0.73 1.16 17.05", "Ag 2.18 3.66 17.18", "Ag 0.73 6.20 17.57", "Ag 2.18 8.80 18.32", "Ag 0.73 11.21 18.94", "Ag 2.18 13.70 19.40", "Ag 2.18 1.70 19.45", "Ag 0.73 16.16 19.47", "Ag 0.73 4.17 19.64", "Ag 2.18 6.64 20.15", "Ag 0.73 9.11 20.80", "Ag 2.18 11.63 21.42", "Ag 0.73 14.10 21.87", "Ag 0.73 2.09 21.88", "Ag 2.18 16.56 21.90", "Ag 2.18 4.56 22.11", "Ag 0.73 7.03 22.71", "Ag 2.18 9.48 23.25", "Ag 0.73 12.02 23.93", "Ag 2.18 2.43 24.31", "Ag 0.73 16.90 24.33", "Ag 2.18 14.44 24.36", "Ag 0.73 4.90 24.54", "Ag 2.18 7.38 25.31", "Ag 0.73 9.84 25.65", "Ag 2.18 12.24 26.62", "Ag 0.73 2.68 26.76", "Ag 2.18 0.25 26.78", "Ag 0.73 14.71 26.82", "Ag 2.18 5.09 26.93", "Ag 2.18 9.68 27.98", "Ag 0.73 7.24 28.05"]}, "notes_on_the_results": {"doubts": ["Few or none of the search's random starts led straight to this form, so a lower one may well exist.", "A lower candidate was set aside, since its grains had distorted to their middles or its relaxation hadn't ended.", "The grains are distorted even in their middles (an atom's neighbours lie up to 0.26 Å from their places), so the two boundaries interact. ", "Its other forms may differ from it only in their grains' thickness."]}, "run_times": ["search for the boundary's low forms, on the learned potential NEP89 (in LAMMPS) and the learned potential PET-MAD, 4 runs: 807 to 1,088 s each on 16 vCPUs (AMD EPYC, Intel Xeon).", "r²SCAN relaxation of the bulk, in our DFT code (1 atoms): 17 s on 16 vCPUs (AMD EPYC).", "r²SCAN relaxation of one form of the boundary, with single points of it and of the perfect crystal, in our DFT code, 4 runs (80 to 84 atoms): 301 to 959 s each on 16 vCPUs (AMD EPYC, AMD EPYC 9R45, Intel Xeon).", "r²SCAN single points of the bicrystal and the perfect crystal, in our DFT code, 3 runs (80 to 82 atoms): 57 to 90 s each on one H100.", "search for the weakest cut, on the learned potential PET-MAD (82 atoms): 56 s on 16 vCPUs (Intel Xeon).", "r²SCAN relaxation and single point of the cleaved cell, in our DFT code, 3 runs (40 to 82 atoms): 25 to 52 s each on one H100.", "PBEsol relaxation of the bulk, in our DFT code (1 atoms): 20 s on 16 vCPUs (AMD EPYC).", "PBEsol single points of the bicrystal and the perfect crystal, in our DFT code (82 atoms): 61 s on one H100.", "PBEsol single point of the cleaved cell, in our DFT code (82 atoms): 22 s on one H100.", "RPBE relaxation of the bulk, in our DFT code (1 atoms): 13 s on 16 vCPUs (AMD EPYC).", "RPBE single points of the bicrystal and the perfect crystal, in our DFT code (82 atoms): 53 s on one H100.", "RPBE single point of the cleaved cell, in our DFT code (82 atoms): 23 s on one H100.", "search for the perfect crystal's weakest flat cut, on the learned potential PET-MAD (40 atoms): 19 s on 8 vCPUs (AMD EPYC)."]}